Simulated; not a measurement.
{"formula": "Pt2ZnGa4", "space_group": "R-3m", "property": "optical response and colour of a metal", "method": {"name": "r²SCAN", "program": "dft", "known_error": "In our tests on 21 metals, its reflectance near 633 nm missed the measured one by 4 percentage points in the median, but by 19 to 28 in copper, TiN and AuAl₂, and in an earlier test by 38 in VN."}, "notes": ["The spectrum is that of independent particles, without local fields or spin–orbit coupling. The free electrons' damping isn't calculated, but taken as 0.1 eV. The transitions between bands are smeared by 0.1 eV, and their lifetimes, which would smooth peaks and dips, are left out.", "A reflectance is a flat surface's at normal incidence, and the colour is that of its mirror reflection in daylight. They and ε are means over polarisations. The film is free-standing and has that mean ε, and the sunlight is AM1.5G. The sphere is far smaller than the wavelength, and a value for a range is a mean over photon energy. The dip is the lowest clear local minimum from 390 to 750 nm, and its place is only rough.", "The lowest plasmon is taken as the first energy at which ε₁ rises through zero with an ε₂ under 2, or under 5 if that zero is sharp. The strongest peak of energy loss can lie far higher. Over 8 eV ε₁ often grazes zero, so the plasmon can be many eV wide, and another zero could have counted. Its energy hasn't been tested against measurement."], "structure": {"cell": {"a": 4.057, "c": 26.173}, "sites": [["Pt", "6c", 0, 0, 0.0967], ["Zn", "3a", 0, 0, 0], ["Ga", "6c", 0, 0, 0.1957], ["Ga", "6c", 0, 0, 0.3925]], "relaxed_in": "r²SCAN", "starting_structure": "a calculated one from the Alexandria database"}, "values": {"unscreened_plasma_energy_of_free_electrons_eV": 6.41, "least_unscreened_plasma_energy_over_polarisations_eV": 4.37, "polarisation_of_plasmon_and_onset": "across c", "lowest_plasmon_eV": 15.0, "interband_onset_eV": null, "reflectance_percent": {"450 nm": 49, "550 nm": 57, "633 nm": 69, "650 nm": 70}, "permittivity_at_633_nm": {"ε1": -12, "ε2": 11}, "dip_in_reflectance": {"wavelength_nm": 430, "reflectance_percent": 47}, "interband_ε2": {"0.5 eV": 77, "0.75 eV": 64, "1 eV": 41, "1.25 eV": 24, "1.5 eV": 14, "2 eV": 9.4, "3 eV": 12, "5 eV": 5.7}, "plasmonic_quality_−ε1/ε2_at_633_nm": 1.1, "colour_CIELAB": {"L*": 81, "a*": 5, "b*": 8, "C*": 10}, "sunlight_absorbed_by_an_opaque_piece_percent": 30, "daylight_through_a_10_nm_film_percent": 39, "width_of_hyperbolic_range_eV": 0.0, "absorption_of_a_small_sphere_in_water_um2_per_um3": {"400 to 700 nm": 21, "700 to 1350 nm": 3.6}, "mean_interband_ε2_from_800_to_2500_nm": 42}, "ground_state": {"method": "r²SCAN", "program": "dft", "energy_above_hull_meV_per_atom": 62, "magnetic_order": "none"}, "notes_on_the_results": {"notes": ["The free electrons' plasma energy is 6.41 eV (7.2 across c and 4.4 along c). The plasmon is given for light polarised across c, where the crystal conducts best. With the transitions between bands, the lowest plasmon lies at 15.00 eV, where that polarisation's ε₁ rises through zero and ε₂, with the free electrons' part, is 0.75.", "Up to 8 eV, the mean ε₂ of the transitions between bands has local peaks of 77 at 0.5 eV and 13 at 3.4 eV. For light polarised across c, the ε₂ of the transitions between bands is already over 1 at 0.3 eV, the lowest energy that is looked at, so no onset is given. A clear window, in which it stays under 1 just above the plasmon, is looked for only where the plasmon lies under 5 eV.", "At 633 nm, by axis, ε is −15 + 11i across c and −4.0 + 10i along c. Depending on the polarisation, it reflects 77% across c and 52% along c, a contrast of 24 points by the unrounded values.", "The absorption of a small sphere of it in water has no strong, clear peak between 0.5 and 5 eV, but rises to 89 μm² per μm³ by 5 eV. The sphere's plasmon needs ε₁ near −3.5 and a small ε₂.", "From 2.10 eV to 3.31 eV, ε₁ is negative for one polarisation and positive for another. But to count as hyperbolic it has to be larger in size than ε₂ in both, and no such range is 0.05 eV wide. Within that stretch it comes nearest at 2.48 eV, where ε is −5.7 + 9.5i across c and 5.2 + 13i along c."]}, "run_times": {"this_property": ["r²SCAN single point with independent-particle optics (7 atoms, 578 k-points, 289-point k-mesh for the optics, 99 bands, k·p interpolation between the k-points): 31 s on 4 vCPUs (AMD EPYC)."]}}